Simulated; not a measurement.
{"formula": "Ca2NiAtO6", "space_group": "P2_1/c", "property": "plasma frequency and Fermi velocity", "method": {"name": "r²SCAN+U (U = 2.4 eV on Ni)", "program": "The DFT code and BoltzTraP2 26.3.1", "known_error": "In our tests on 28 metals, its plasma frequencies missed the measured ones by 13% in the median and were mostly too high, most of all in the magnets Fe and FeSn, at 1.7 and 2.6 times the measured."}, "notes": ["BoltzTraP2 interpolated the bands from 617 irreducible k-points. The sums over the Fermi surface are at 300 K, without spin–orbit coupling. The plasma frequency is Drude's, unscreened. All electrons are taken to have one mean free path λ, which isn't calculated. Correlations that make electrons heavier are left out.", "These figures depend on the U, and this method can leave a real Mott insulator metallic.", "These are the figures of the magnetic order that is given, and can change much with that order.", "The remaining notes are on the crystal's structure and ground state.", "Nearly all the compounds of At from which the hull is built are copies of like elements' compounds, so a missing competing phase is likelier than usual.", "Spin–orbit coupling, left out unless a result names it, is strong in At. In our r²SCAN tests it raised four astatides' formation energies by 0.2 eV per At atom, lowered KAtF₄'s by as much, and narrowed the astatides' gaps by up to 0.9 eV.", "r²SCAN+U can choose the wrong magnetic order, or give one to a crystal that really has none."], "caution": "Some of these results are doubtful; see the notes after them.", "structure": {"cell": {"a": 5.527, "b": 5.727, "c": 9.573, "beta": 124.33}, "sites": [["Ca", "4e", 0.2297, 0.0584, 0.7471], ["Ni", "2a", 0, 0, 0], ["At", "2d", 0.5, 0, 0.5], ["O", "4e", 0.1426, 0.2016, 0.4472], ["O", "4e", 0.2441, 0.7015, 0.4427], ["O", "4e", 0.3546, 0.0411, 0.2474]], "relaxed_in": "r²SCAN+U (U = 2.4 eV on Ni)", "starting_structure": "a guess, made by putting other elements into another crystal's structure, with its cell estimated from like compounds, by learned potentials and a fit to DFT's volumes"}, "values": {"plasma_frequency_eV": 0.32, "rms_fermi_velocity_1e5_m_per_s": 1.09, "resistivity_times_mean_free_path_1e-16_ohm_m2": 584, "lowest_plasma_frequency_eV": 0.27, "highest_plasma_frequency_eV": 0.38, "resistivity_times_mean_free_path_along_best_axis_1e-16_ohm_m2": 441, "resistivity_times_mean_free_path_along_worst_axis_1e-16_ohm_m2": 752, "spin_polarisation_of_current_percent": 48}, "ground_state": {"method": "r²SCAN+U", "program": "dft", "energy_above_hull_meV_per_atom": 18, "magnetic_order": "ferromagnetic"}, "notes_on_the_results": {"notes": ["The plasma frequency is 0.38 eV along b, 0.31 normal to the ab plane and 0.27 along a, with a root mean square of 0.32.", "The resistivity times λ is 441 × 10⁻¹⁶ Ω m² along b, 650 normal to the ab plane and 752 along a, with a harmonic mean of 584.", "The mean plasma frequency is 0.28 eV for the majority spin and 0.16 eV for the minority spin, which add in squares. In these sums the two spins have 0.01 and 0.03 states per eV and atom, with root-mean-square velocities of 1.61 and 0.68 × 10⁵ m/s. With one relaxation time, the current's spin polarisation is 48%, in favour of the majority spin.", "In this method it has few carriers, whose number rests on a slight overlap of the bands, so these figures are only rough.", "The remaining notes are on the crystal's structure and ground state.", "The crystal comes out as a metal with its U, which suits insulators: a U favours moments, and an order of charges or orbitals that would open a gap can be missed."]}, "run_times": {"this_property": ["r²SCAN+U single point with band energies, 6 runs (20 atoms, 350 k-points, spin-polarised): from 82 s (bands at 237 k-points) to 2.6 min (bands at 308 k-points) on 16 vCPUs, summing to 10 min.", "BoltzTraP2, band interpolation and Boltzmann transport, 3 runs (20 atoms, 4 bands): from 2 s (88 irreducible k-points) to 3 s (617 irreducible k-points) on 4 vCPUs (Intel Xeon), summing to 8 s.", "Together these used 2.7 vCPU-hours."]}}